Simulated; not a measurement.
{"formula": "Sc4Cu3Ag", "space_group": "Pmmm", "property": "orbital make-up of the electronic states", "method": {"name": "r²SCAN, with Löwdin's projections of the states", "program": "our DFT code", "known_error": "In our tests on 61 crystals, our DFT code and VASP agreed within 0.05 eV on a centre and 1 point on a share nine times in ten, but another choice of orbitals often changes a share by 10 to 60% of itself, and typically moves a centre by 0.1 eV, or by 0.3 for an early metal's d and 0.7 for a metal's p."}, "notes": ["Our DFT code projects the states on free atoms' orbitals, made orthogonal by Löwdin's method, and our own script averages over energy, so counts and shares are approximate.", "A shell's centre is the mean energy of the middle 80% of its filled states, over all its element's atoms, and its marks are the means around their 10% and 90% points. Its count includes its share of the bonds, so a formally empty shell has one too.", "Energies are from the Fermi level, and states are counted down to −12 eV, or −17 for Sc 3d. A shell may have gaps between its marks, so its centre is a mean and needn't be a level. Weight in a distant band can pull a mark far out, and the centre too.", "Densities of states are of both spins, and are converged to about 5%, except beside narrow peaks and in dips. Those at the Fermi level are averaged over about 0.1 eV, so beside a steep edge they take in its tail.", "The rest of the states lies in shells that aren't named, such as most elements' outer s, or in no orbital, as between the atoms. Most metals' empty p shells aren't projected on, so their neighbours' counts and shares take in part of that weight.", "The d shell of Sc is wide enough to take in part of the neighbours' states, so its weight in the filled states and at the Fermi level can be too high."], "structure": {"cell": {"a": 3.291, "b": 4.652, "c": 9.26}, "sites": [["Sc", "1a", 0, 0, 0], ["Sc", "1c", 0, 0, 0.5], ["Sc", "2r", 0, 0.5, 0.2389], ["Cu", "1f", 0.5, 0.5, 0], ["Cu", "2s", 0.5, 0, 0.2492], ["Ag", "1h", 0.5, 0.5, 0.5]], "relaxed_in": "r²SCAN", "starting_structure": "a calculated one from the Alexandria database"}, "values": {"filled_shells": {"Sc 3d": {"electrons_per_atom": 1.9, "centre_eV": -1.83, "lower_mark_eV": -4.4, "upper_mark_eV": -0.2}, "Cu 3d": {"electrons_per_atom": 9.7, "centre_eV": -3.29, "lower_mark_eV": -3.8, "upper_mark_eV": -2.7}, "Ag 4d": {"electrons_per_atom": 9.7, "centre_eV": -5.63, "lower_mark_eV": -6.0, "upper_mark_eV": -4.9}}, "states_at_the_fermi_level_per_eV_per_atom": 0.64, "mean_states_per_eV_per_atom_in_ranges_from_the_fermi_level": {"−1.5 to 0 eV": 0.59, "−0.3 to 0 eV": 0.65, "0 to 0.3 eV": 0.7, "0 to 1.5 eV": 0.95}, "shares_at_the_fermi_level_percent": {"Sc 3d": 62, "Cu 3d": 6, "Ag 4d": 1, "the rest": 30}, "states_at_the_fermi_level_per_eV_per_atom_of_its_element": {"Sc 3d": 0.81, "Cu 3d": 0.11, "Ag 4d": 0.059}}, "ground_state": {"method": "r²SCAN", "program": "our DFT code", "energy_above_hull_meV_per_atom": 14, "magnetic_order": "none"}, "notes_on_the_results": {"notes": ["Within 1.5 eV of the Fermi level the density of states, per eV and atom and averaged over about 0.1 eV, is highest (2.10) at +0.65 eV. It stays above half of that from +0.48 to +0.78 eV. Within 1.5 eV of the Fermi level it is lowest (0.14) at +1.00 eV.", "The remaining notes are on the crystal's structure and ground state.", "Another structure of this formula, one built by analogy with a form of Sc₄PdCu₃, in space group P4/mmm, lies 11 meV per atom below the crystal."]}, "run_times": {"this_property": ["Our DFT code, r²SCAN single point with density of states (8 atoms, 352 k-points, 1,960-point k-mesh for the density of states): 25 s on 16 vCPUs (AMD EPYC)."]}}